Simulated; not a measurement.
{"formula": "SrMnRuGe2", "space_group": "I-4m2", "property": "magnetocrystalline anisotropy and orbital moments", "method": {"name": "r²SCAN with spin–orbit coupling, in the projected form, by second variation, summed by tetrahedra", "program": "dft", "known_error": "On 20 ferromagnetic metals in our tests, given their measured structures and orders, it had the measured easy direction for 16 and the anisotropy constant within a factor of two for 10, but another order can reverse its sign. r²SCAN has no unique form for spins that can tilt. On 60 random magnets with small cells, in the DFT code but with smearing, older PAW data and coarser k-meshes, the spin–orbit part in its multicollinear form, which we trust less, differed from the projected form's by a median of 21%, and had the other sign for 6. In the projected form, second variation came within 10% of self-consistent runs for 56 of the 58 of those that had both."}, "notes": ["The anisotropy field is 2K/M, the magnetic hardness is √(K/μ₀M²), and the bound on the energy product is for a coercivity as large as that field.", "The anisotropy is for 0 K, and includes the dipolar energy. We haven't tested the orbital moments against measurements.", "The remaining notes are on the crystal's structure and ground state.", "r²SCAN can give a metal moments that are too large, or that the real one lacks, and can choose the wrong order."], "structure": {"cell": {"a": 4.131, "c": 11.3}, "sites": [["Sr", "2a", 0, 0, 0], ["Mn", "2c", 0, 0.5, 0.25], ["Ru", "2d", 0, 0.5, 0.75], ["Ge", "4e", 0, 0, 0.3713]], "relaxed_in": "r²SCAN", "starting_structure": "a calculated one from the Alexandria database"}, "values": {"anisotropy_constant_MJ_per_m3": 1.27, "anisotropy_energy_meV_per_magnetic_atom": 0.76, "easy_axis": "c", "direction_is_clear_of_the_k_point_error": true, "anisotropy_field_T": 9.1, "magnetic_hardness_parameter": 3.59, "bound_on_the_energy_product_kJ_per_m3": 25, "spin_magnetisation_T": 0.35, "orbital_moments_μB": {"spins along c": {"Mn": 0.028, "Ru": 0.031, "Ge": 0.003}, "spins along a": {"Mn": 0.018, "Ru": 0.006, "Ge": 0.001}}}, "ground_state": {"method": "r²SCAN", "program": "dft", "energy_above_hull_meV_per_atom": 33, "magnetic_order": "ferromagnetic"}, "notes_on_the_results": {"notes": ["Spin–orbit coupling is added to the collinear state by second variation. In r²SCAN the spin moments within atomic spheres are Sr −0.05, Mn 3.40, Ru −0.18, Ge −0.08 μB.", "The easy axis is c. Spins at right angles to it, along a, cost 0.76 meV per magnetic atom more, so K = 1.27 MJ/m³, to within about 0.01 from the k-points and how they are summed.", "In meV per magnetic atom, the energy along a less that along c is made of +0.76 from spin–orbit coupling in second variation with smearing, +0.01 from removing the smearing and −0.02 from the dipolar fields between the atoms (without a sample's shape). Half the change in each element's spin–orbit energy is Sr +0.04, Mn +0.30, Ru +0.39, Ge +0.04. That splits what two elements cause together equally between them, and would add up to the first part if second order were exact.", "Orbital moments are means over a site's atoms, projected on orthogonalised (Löwdin) atomic orbitals, in second variation, and positive where parallel to the atom's spin.", "The dipolar part is summed over the spin density of the run without spin–orbit coupling. It leaves out each atom's field on itself, taking an atom to be all the points that lie nearest to it.", "In its projected form, r²SCAN sees the spin density only along the direction that is being tested, so a tilt of the spins away from that direction has no exchange field.", "The finest k-mesh has 4,096 points. The directions' energies are summed on it by tetrahedra, which have no smearing but converge more slowly with the k-mesh. The density, the spin and orbital moments and the elements' shares have a Gaussian smearing of 0.1 eV. The PAW data and the cutoff, of 528 eV, are the defaults of the DFT code."]}, "run_times": {"this_property": ["r²SCAN single point (5 atoms, 512 k-points, spin-polarised): 20 s on 4 vCPUs (Intel Xeon).", "NumPy and SciPy, dipolar sum over the spin density: 3 s on 4 vCPUs (Intel Xeon).", "r²SCAN single point with force-theorem magnetic anisotropy, continued from the converged state, 2 runs (5 atoms, 512 k-points, spin-polarised): 48 s and 2.7 min (4,096-point k-mesh for the non-self-consistent bands) on 4 vCPUs (Intel Xeon).", "Together these used 16 vCPU-minutes."]}}